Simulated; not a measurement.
{"formula": "CeTmS3", "space_group": "P2_1/m", "property": "a calculation that gave no result", "of": {"calculation": "small strains"}, "method": {"name": "small strains, for the crystal as relaxed in r²SCAN", "program": "Our DFT code for the ground state"}, "notes": ["The remaining notes are on the crystal's structure and ground state.", "Tm is calculated as trivalent, with its 4f electrons held in the core, so their moment and levels are left out. Its PAW file is pslibrary's, regenerated with an added f projector that was set by agreement with VASP.", "r²SCAN leaves the 4f electron of trivalent Ce at the Fermi level, which can make an insulator a metal. A partly filled 4f shell has several states in r²SCAN, and a calculation can end in one that is up to 0.1 eV per atom above the lowest.", "Beside the open 4f shell of trivalent Ce, Eu or Yb, the gap in r²SCAN usually opens at the 4f levels, and was 4 to 8 times too narrow in our tests on five oxides.", "r²SCAN can choose the wrong magnetic order, or give one to a crystal that really has none."], "caution": "The crystal's structure or ground state is in some doubt; see the notes after the results.", "structure": {"cell": {"a": 11, "b": 3.956, "c": 21.474, "beta": 101.3}, "sites": [["Ce", "2e", 0.0903, 0.25, 0.364], ["Ce", "2e", 0.2002, 0.25, 0.0371], ["Ce", "2e", 0.3089, 0.25, 0.2335], ["Ce", "2e", 0.6975, 0.25, 0.2661], ["Tm", "2e", 0.0295, 0.25, 0.8507], ["Tm", "2e", 0.1804, 0.25, 0.5461], ["Tm", "2e", 0.4464, 0.25, 0.9168], ["Tm", "2e", 0.522, 0.25, 0.5871], ["S", "2e", 0.0366, 0.25, 0.2294], ["S", "2e", 0.1254, 0.25, 0.6628], ["S", "2e", 0.2539, 0.25, 0.8246], ["S", "2e", 0.3648, 0.25, 0.4647], ["S", "2e", 0.4549, 0.25, 0.1346], ["S", "2e", 0.4935, 0.25, 0.7199], ["S", "2e", 0.6427, 0.25, 0.0137], ["S", "2e", 0.6576, 0.25, 0.4017], ["S", "2e", 0.7473, 0.25, 0.6728], ["S", "2e", 0.795, 0.25, 0.8648], ["S", "2e", 0.9139, 0.25, 0.536], ["S", "2e", 0.9422, 0.25, 0.0568]], "relaxed_in": "r²SCAN", "starting_structure": "a calculated one from the Materials Project"}, "ground_state": {"method": "r²SCAN", "program": "our DFT code", "energy_above_hull_meV_per_atom": 2, "magnetic_order_without_the_4f_moments_of_Tm": "ferromagnetic", "kind_of_order_is_decided_in_this_method": false}, "notes_on_the_results": {"notes": ["A strained cell's electrons did not reach self-consistency.", "The remaining notes are on the crystal's structure and ground state.", "The magnetic order is undecided, since the lowest states are too close to rank with confidence.", "A distortion to a lower symmetry shifts atoms by up to 0.03 Å, which is averaged out in the structure that is given."]}, "run_times": {"this_calculation": ["Our DFT code, r²SCAN relaxation in a fixed cell for the elastic constants, with its SCF unconverged, 34 runs (80 atoms, 40 k-points, spin-polarised): 24 to 92 min each on 32 vCPUs, summing to 27 h."]}}